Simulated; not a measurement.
{"formula": "Zr2Ni3Si5", "space_group": "Ibam", "property": "orbital make-up of the electronic states", "method": {"name": "r²SCAN, with Löwdin's projections of the states", "program": "our DFT code", "known_error": "In our tests on 61 crystals, our DFT code and VASP agreed within 0.05 eV on a centre and 1 point on a share nine times in ten, but another choice of orbitals often changes a share by 10 to 60% of itself, and typically moves a centre by 0.1 eV, or by 0.3 for an early metal's d and 0.7 for a metal's p."}, "notes": ["Our DFT code projects the states on free atoms' orbitals, made orthogonal by Löwdin's method, and our own script averages over energy, so counts and shares are approximate.", "A shell's centre is the mean energy of the middle 80% of its filled states, over all its element's atoms, and its marks are the means around their 10% and 90% points. Its count includes its share of the bonds, so a formally empty shell has one too.", "Energies are from the Fermi level, and states are counted down to −12 eV, or −17 for Zr 4d and Si 3p. A shell may have gaps between its marks, so its centre is a mean and needn't be a level. Weight in a distant band can pull a mark far out, and the centre too.", "Densities of states are of both spins, and are converged to about 5%, except beside narrow peaks and in dips. Those at the Fermi level are averaged over about 0.1 eV, so beside a steep edge they take in its tail.", "The rest of the states lies in shells that aren't named, such as most elements' outer s, or in no orbital, as between the atoms. Most metals' empty p shells aren't projected on, so their neighbours' counts and shares take in part of that weight."], "structure": {"cell": {"a": 9.495, "b": 10.62, "c": 5.465}, "sites": [["Zr", "8j", 0.2341, 0.3688, 0], ["Ni", "4a", 0, 0, 0.25], ["Ni", "8j", 0.1151, 0.6357, 0], ["Si", "4b", 0.5, 0, 0.25], ["Si", "8g", 0, 0.2314, 0.25], ["Si", "8j", 0.1574, 0.1069, 0]], "relaxed_in": "r²SCAN", "starting_structure": "a calculated one from the Alexandria database"}, "values": {"filled_shells": {"Zr 4d": {"electrons_per_atom": 3.3, "centre_eV": -3.29, "lower_mark_eV": -7.9, "upper_mark_eV": -0.7}, "Ni 3d": {"electrons_per_atom": 8.9, "centre_eV": -3.47, "lower_mark_eV": -5.2, "upper_mark_eV": -1.9}, "Si 3p": {"electrons_per_atom": 2.9, "centre_eV": -5.17, "lower_mark_eV": -9.6, "upper_mark_eV": -1.9}}, "states_at_the_fermi_level_per_eV_per_atom": 0.23, "mean_states_per_eV_per_atom_in_ranges_from_the_fermi_level": {"−1.5 to 0 eV": 0.29, "−0.3 to 0 eV": 0.23, "0 to 0.3 eV": 0.39, "0 to 1.5 eV": 0.52}, "shares_at_the_fermi_level_percent": {"Zr 4d": 41, "Si 3p": 23, "Ni 3d": 21, "the rest": 15}, "states_at_the_fermi_level_per_eV_per_atom_of_its_element": {"Zr 4d": 0.47, "Ni 3d": 0.16, "Si 3p": 0.11}}, "ground_state": {"method": "r²SCAN", "program": "our DFT code", "energy_above_hull_meV_per_atom": 52, "magnetic_order": "none"}, "notes_on_the_results": {"notes": ["Within 1.5 eV of the Fermi level the density of states, per eV and atom and averaged over about 0.1 eV, is highest (0.77) at +1.45 eV. Within 1.5 eV of the Fermi level it is lowest (0.20) at −0.10 eV."]}, "run_times": {"this_property": ["Our DFT code, r²SCAN single point with density of states (20 atoms, 7×7×7 k-mesh, 14×14×14 k-mesh for the density of states): 1.8 min on 16 vCPUs (AMD EPYC)."]}}